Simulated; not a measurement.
{"material": "amorphous Ga₀.₆La₀.₄O₁.₅ on 4H-SiC", "family": "amorphous insulators on GaN and silicon carbide", "design": {"channel": "4H-SiC", "host": "Ga", "guest": "La", "share": 0.4, "nitrogen": 0}, "what": "one periodic stack of amorphous Ga₀.₆La₀.₄O₁.₅ and 4H-SiC(0001), with two interfaces", "formula": "Ga24La16C120H24O72Si120", "method": "Quenched from the melt with the learned potential PET-MAD, and partly relaxed in r²SCAN with the channel's inner planes held. The barriers use this stack's line-up, HSE06 edges for the channel, and dielectric-dependent PBE0 edges for the vibrating glass. The channel is two mirrored halves, whose backs are capped with hydrogen and face each other across a gap.", "check_against_measurements": {"summary": "Barriers for holes were compared with 18 photoemission values from three groups, mostly of simple oxides on GaN. A change of insulator within one group's values was 0.63 eV off, against 1.03 eV for predicting no change, but among the metal oxides alone it was hardly better than predicting no change. Barriers for electrons failed the same check (1.6 eV off, no better than no change), and oxynitrides, the interface's own dipole and the other properties are unchecked.", "properties": {"barrier for holes": {"bar": "missed, with an error in a change of 0.63 eV, where 0.5 was allowed and predicting no change gives 1.03", "least_change_taken_as_resolved": "0.65 eV"}}, "failed": {"barrier for electrons": "an error in a change of 1.63 eV, against a bar of 0.50 and 1.60 for predicting no change"}}, "known_limit": "Against 12 measured cases on GaN and SiC, ten of this method's conduction edges were within about 0.8 eV, as often high as low. MgO's was about 3 eV too low, and that of an oxide of Al and Ti 1.5 eV too high. So a change in the barrier for electrons between insulators was no better than predicting none.", "caveats": ["By our own rule, a cell is partly crystallised if its cations' strongest Bragg peak is over half a perfect crystal's. Glassy ones have 0.15 to 0.4 of it, and some lie between.", "The hybrid's gaps of these glasses can miss those of real films by about 2 eV either way. Silica's is 9.9 eV against a measured 8.9 (Afanas'ev and Stesmans, 2000), and MgO's barriers on GaN are 2.3 eV for holes and 0.1 for electrons, against a measured 1.2 and 2.8 (Supardan and colleagues, 2019)."], "quench_ps": 13.8, "partly_crystallised": false, "strongest_bragg_peak_of_the_cations": 0.19, "barriers_ev": {"electrons": 0.029, "holes": 2.03}, "r2scan_gap_at_one_k_point_ev": 2.657, "largest_force_left_ev_angstrom": 0.08, "structure_from_learned_potential": {"lattice_angstrom": [[9.228, 5.328, 0.0], [-9.228, 5.328, 0.0], [0.0, 0.0, 45.687]], "sites_fractional": [["Si", 0.002, 0.5028, 0.6], ["Si", 0.1627, 0.8354, 0.598], ["Si", 0.9962, 0.9965, 0.6011], ["Si", 0.1631, 0.3346, 0.5993], ["Si", 0.3306, 0.6653, 0.5986], ["Si", 0.332, 0.1702, 0.6007], ["Si", 0.4981, 0.5031, 0.5997], ["Si", 0.6674, 0.8374, 0.6], ["Si", 0.4972, 0.9984, 0.5994], ["Si", 0.6629, 0.3327, 0.6002], ["Si", 0.8279, 0.6669, 0.5995], ["Si", 0.8355, 0.1693, 0.6005], ["C", 0.1658, 0.669, 0.5856], ["C", 0.3321, 0.0027, 0.5863], ["C", 0.1635, 0.1658, 0.5874], ["C", 0.3305, 0.5, 0.5857], ["C", 0.4982, 0.8328, 0.5862], ["C", 0.4985, 0.3348, 0.5863], ["C", 0.6643, 0.6692, 0.5857], ["C", 0.8343, 0.0022, 0.5862], ["C", 0.6647, 0.1662, 0.587], ["C", 0.8321, 0.4998, 0.5873], ["C", 0.9963, 0.8325, 0.5858], ["C", 0.9989, 0.3364, 0.5856], ["Si", 0.1663, 0.6667, 0.5444], ["Si", 0.3334, 0.0009, 0.5447], ["Si", 0.1658, 0.1662, 0.5452], ["Si", 0.3329, 0.5, 0.5445], ["Si", 0.4999, 0.8331, 0.5447], ["Si", 0.4997, 0.3334, 0.5449], ["Si", 0.6663, 0.6673, 0.5447], ["Si", 0.8339, 0.0004, 0.545], ["Si", 0.6663, 0.1665, 0.5451], ["Si", 0.833, 0.4997, 0.5451], ["Si", 0.999, 0.8334, 0.5445], ["Si", 0.9997, 0.3338, 0.5446], ["C", 0.1667, 0.5, 0.5311], ["C", 0.3333, 0.8333, 0.5311], ["C", 0.1667, 1.0, 0.5311], ["C", 0.3333, 0.3333, 0.5311], ["C", 0.5, 0.6667, 0.5311], ["C", 0.5, 0.1667, 0.5311], ["C", 0.6667, 0.5, 0.5311], ["C", 0.8333, 0.8333, 0.5311], ["C", 0.6667, 1.0, 0.5311], ["C", 0.8333, 0.3333, 0.5311], ["C", 0.0, 0.6667, 0.5311], ["C", 0.0, 0.1667, 0.5311], ["Si", 0.1667, 0.5, 0.4896], ["Si", 0.3333, 0.8333, 0.4896], ["Si", 0.1667, 1.0, 0.4896], ["Si", 0.3333, 0.3333, 0.4896], ["Si", 0.5, 0.6667, 0.4896], ["Si", 0.5, 0.1667, 0.4896], ["Si", 0.6667, 0.5, 0.4896], ["Si", 0.8333, 0.8333, 0.4896], ["Si", 0.6667, 1.0, 0.4896], ["Si", 0.8333, 0.3333, 0.4896], ["Si", 0.0, 0.6667, 0.4896], ["Si", 0.0, 0.1667, 0.4896], ["C", 0.1667, 0.6667, 0.4758], ["C", 0.3333, 0.0, 0.4758], ["C", 0.1667, 0.1667, 0.4758], ["C", 0.3333, 0.5, 0.4758], ["C", 0.5, 0.8333, 0.4758], ["C", 0.5, 0.3333, 0.4758], ["C", 0.6667, 0.6667, 0.4758], ["C", 0.8333, 0.0, 0.4758], ["C", 0.6667, 0.1667, 0.4758], ["C", 0.8333, 0.5, 0.4758], ["C", 0.0, 0.8333, 0.4758], ["C", 0.0, 0.3333, 0.4758], ["Si", 0.1667, 0.6667, 0.4345], ["Si", 0.3333, 0.0, 0.4345], ["Si", 0.1667, 0.1667, 0.4345], ["Si", 0.3333, 0.5, 0.4345], ["Si", 0.5, 0.8333, 0.4345], ["Si", 0.5, 0.3333, 0.4345], ["Si", 0.6667, 0.6667, 0.4345], ["Si", 0.8333, 0.0, 0.4345], ["Si", 0.6667, 0.1667, 0.4345], ["Si", 0.8333, 0.5, 0.4345], ["Si", 0.0, 0.8333, 0.4345], ["Si", 0.0, 0.3333, 0.4345], ["C", 1.0, 0.5, 0.4208], ["C", 0.1667, 0.8333, 0.4208], ["C", 0.0, 0.0, 0.4208], ["C", 0.1667, 0.3333, 0.4208], ["C", 0.3333, 0.6667, 0.4208], ["C", 0.3333, 0.1667, 0.4208], ["C", 0.5, 0.5, 0.4208], ["C", 0.6667, 0.8333, 0.4208], ["C", 0.5, 1.0, 0.4208], ["C", 0.6667, 0.3333, 0.4208], ["C", 0.8333, 0.6667, 0.4208], ["C", 0.8333, 0.1667, 0.4208], ["Si", 1.0, 0.5, 0.3794], ["Si", 0.1667, 0.8333, 0.3794], ["Si", 0.0, 0.0, 0.3794], ["Si", 0.1667, 0.3333, 0.3794], ["Si", 0.3333, 0.6667, 0.3794], ["Si", 0.3333, 0.1667, 0.3794], ["Si", 0.5, 0.5, 0.3794], ["Si", 0.6667, 0.8333, 0.3794], ["Si", 0.5, 1.0, 0.3794], ["Si", 0.6667, 0.3333, 0.3794], ["Si", 0.8333, 0.6667, 0.3794], ["Si", 0.8333, 0.1667, 0.3794], ["C", 0.1667, 0.6667, 0.3656], ["C", 0.3333, 0.0, 0.3656], ["C", 0.1667, 0.1667, 0.3656], ["C", 0.3333, 0.5, 0.3656], ["C", 0.5, 0.8333, 0.3656], ["C", 0.5, 0.3333, 0.3656], ["C", 0.6667, 0.6667, 0.3656], ["C", 0.8333, 0.0, 0.3656], ["C", 0.6667, 0.1667, 0.3656], ["C", 0.8333, 0.5, 0.3656], ["C", 0.0, 0.8333, 0.3656], ["C", 0.0, 0.3333, 0.3656], ["H", 0.1667, 0.6667, 0.3422], ["H", 0.3333, 0.0, 0.3422], ["H", 0.1667, 0.1667, 0.3422], ["H", 0.3333, 0.5, 0.3422], ["H", 0.5, 0.8333, 0.3422], ["H", 0.5, 0.3333, 0.3422], ["H", 0.6667, 0.6667, 0.3422], ["H", 0.8333, 0.0, 0.3422], ["H", 0.6667, 0.1667, 0.3422], ["H", 0.8333, 0.5, 0.3422], ["H", 0.0, 0.8333, 0.3422], ["H", 0.0, 0.3333, 0.3422], ["Si", 0.0016, 0.5006, 0.9979], ["Si", 0.1653, 0.8332, 0.0011], ["Si", 0.0015, 0.0041, 0.0025], ["Si", 0.1693, 0.3368, 0.0013], ["Si", 0.3361, 0.6701, 0.9993], ["Si", 0.3372, 0.1687, 0.9993], ["Si", 0.4972, 0.4964, 0.0017], ["Si", 0.6684, 0.8326, 0.0006], ["Si", 0.5011, 0.9994, 0.9973], ["Si", 0.669, 0.3356, 0.999], ["Si", 0.8295, 0.6641, 0.0022], ["Si", 0.8339, 0.1663, 0.9996], ["C", 0.1669, 0.6669, 0.0131], ["C", 0.3345, 0.0001, 0.0128], ["C", 0.1698, 0.1688, 0.014], ["C", 0.334, 0.5021, 0.0142], ["C", 0.5029, 0.8359, 0.0132], ["C", 0.5017, 0.3327, 0.0141], ["C", 0.664, 0.6645, 0.0146], ["C", 0.8336, 0.0008, 0.0143], ["C", 0.6671, 0.167, 0.0122], ["C", 0.8353, 0.5002, 0.0134], ["C", 0.9978, 0.8339, 0.0143], ["C", 0.9999, 0.3338, 0.0133], ["Si", 0.1666, 0.6664, 0.0548], ["Si", 0.3342, 0.0001, 0.0547], ["Si", 0.1676, 0.1672, 0.0554], ["Si", 0.3333, 0.5006, 0.0554], ["Si", 0.5003, 0.8342, 0.0547], ["Si", 0.5004, 0.3329, 0.0553], ["Si", 0.6658, 0.6661, 0.0557], ["Si", 0.8331, 0.0004, 0.0556], ["Si", 0.6665, 0.1665, 0.0544], ["Si", 0.8338, 0.4996, 0.055], ["Si", 0.9997, 0.8334, 0.0558], ["Si", 0.9996, 0.3336, 0.0549], ["C", 0.1667, 0.5, 0.0688], ["C", 0.3333, 0.8333, 0.0688], ["C", 0.1667, 1.0, 0.0688], ["C", 0.3333, 0.3333, 0.0688], ["C", 0.5, 0.6667, 0.0688], ["C", 0.5, 0.1667, 0.0688], ["C", 0.6667, 0.5, 0.0688], ["C", 0.8333, 0.8333, 0.0688], ["C", 0.6667, 1.0, 0.0688], ["C", 0.8333, 0.3333, 0.0688], ["C", 0.0, 0.6667, 0.0688], ["C", 0.0, 0.1667, 0.0688], ["Si", 0.1667, 0.5, 0.1102], ["Si", 0.3333, 0.8333, 0.1102], ["Si", 0.1667, 1.0, 0.1102], ["Si", 0.3333, 0.3333, 0.1102], ["Si", 0.5, 0.6667, 0.1102], ["Si", 0.5, 0.1667, 0.1102], ["Si", 0.6667, 0.5, 0.1102], ["Si", 0.8333, 0.8333, 0.1102], ["Si", 0.6667, 1.0, 0.1102], ["Si", 0.8333, 0.3333, 0.1102], ["Si", 0.0, 0.6667, 0.1102], ["Si", 0.0, 0.1667, 0.1102], ["C", 0.1667, 0.6667, 0.124], ["C", 0.3333, 0.0, 0.124], ["C", 0.1667, 0.1667, 0.124], ["C", 0.3333, 0.5, 0.124], ["C", 0.5, 0.8333, 0.124], ["C", 0.5, 0.3333, 0.124], ["C", 0.6667, 0.6667, 0.124], ["C", 0.8333, 0.0, 0.124], ["C", 0.6667, 0.1667, 0.124], ["C", 0.8333, 0.5, 0.124], ["C", 0.0, 0.8333, 0.124], ["C", 0.0, 0.3333, 0.124], ["Si", 0.1667, 0.6667, 0.1653], ["Si", 0.3333, 0.0, 0.1653], ["Si", 0.1667, 0.1667, 0.1653], ["Si", 0.3333, 0.5, 0.1653], ["Si", 0.5, 0.8333, 0.1653], ["Si", 0.5, 0.3333, 0.1653], ["Si", 0.6667, 0.6667, 0.1653], ["Si", 0.8333, 0.0, 0.1653], ["Si", 0.6667, 0.1667, 0.1653], ["Si", 0.8333, 0.5, 0.1653], ["Si", 0.0, 0.8333, 0.1653], ["Si", 0.0, 0.3333, 0.1653], ["C", 1.0, 0.5, 0.179], ["C", 0.1667, 0.8333, 0.179], ["C", 0.0, 0.0, 0.179], ["C", 0.1667, 0.3333, 0.179], ["C", 0.3333, 0.6667, 0.179], ["C", 0.3333, 0.1667, 0.179], ["C", 0.5, 0.5, 0.179], ["C", 0.6667, 0.8333, 0.179], ["C", 0.5, 1.0, 0.179], ["C", 0.6667, 0.3333, 0.179], ["C", 0.8333, 0.6667, 0.179], ["C", 0.8333, 0.1667, 0.179], ["Si", 1.0, 0.5, 0.2204], ["Si", 0.1667, 0.8333, 0.2204], ["Si", 0.0, 0.0, 0.2204], ["Si", 0.1667, 0.3333, 0.2204], ["Si", 0.3333, 0.6667, 0.2204], ["Si", 0.3333, 0.1667, 0.2204], ["Si", 0.5, 0.5, 0.2204], ["Si", 0.6667, 0.8333, 0.2204], ["Si", 0.5, 1.0, 0.2204], ["Si", 0.6667, 0.3333, 0.2204], ["Si", 0.8333, 0.6667, 0.2204], ["Si", 0.8333, 0.1667, 0.2204], ["C", 0.1667, 0.6667, 0.2343], ["C", 0.3333, 0.0, 0.2343], ["C", 0.1667, 0.1667, 0.2343], ["C", 0.3333, 0.5, 0.2343], ["C", 0.5, 0.8333, 0.2343], ["C", 0.5, 0.3333, 0.2343], ["C", 0.6667, 0.6667, 0.2343], ["C", 0.8333, 0.0, 0.2343], ["C", 0.6667, 0.1667, 0.2343], ["C", 0.8333, 0.5, 0.2343], ["C", 0.0, 0.8333, 0.2343], ["C", 0.0, 0.3333, 0.2343], ["H", 0.1667, 0.6667, 0.2577], ["H", 0.3333, 0.0, 0.2577], ["H", 0.1667, 0.1667, 0.2577], ["H", 0.3333, 0.5, 0.2577], ["H", 0.5, 0.8333, 0.2577], ["H", 0.5, 0.3333, 0.2577], ["H", 0.6667, 0.6667, 0.2577], ["H", 0.8333, 0.0, 0.2577], ["H", 0.6667, 0.1667, 0.2577], ["H", 0.8333, 0.5, 0.2577], ["H", 0.0, 0.8333, 0.2577], ["H", 0.0, 0.3333, 0.2577], ["La", 0.8946, 0.5147, 0.9196], ["La", 0.2643, 0.7574, 0.8631], ["O", 0.6564, 0.3312, 0.6367], ["O", 0.9798, 0.375, 0.6873], ["La", 0.3095, 0.9735, 0.9255], ["O", 0.4939, 0.5025, 0.6346], ["O", 0.3727, 0.5953, 0.8725], ["O", 0.4727, 0.2152, 0.8182], ["Ga", 0.5183, 0.3354, 0.9419], ["Ga", 0.326, 0.8241, 0.6518], ["La", 0.6783, 0.8786, 0.8301], ["O", 0.8507, 0.1156, 0.8077], ["La", 0.3587, 0.0035, 0.7219], ["Ga", 0.0183, 0.8513, 0.7851], ["Ga", 0.2636, 0.3219, 0.7507], ["O", 0.005, 0.01, 0.965], ["O", 0.6511, 0.7065, 0.6858], ["O", 0.7146, 0.7191, 0.8619], ["La", 0.8354, 0.5061, 0.6708], ["O", 0.1405, 0.5368, 0.8135], ["O", 0.1192, 0.1066, 0.8331], ["O", 0.6814, 0.8256, 0.9649], ["O", 0.2191, 0.9508, 0.7958], ["O", 0.9773, 0.7402, 0.7519], ["Ga", 0.1847, 0.574, 0.7739], ["O", 0.9713, 0.7957, 0.9128], ["O", 0.0475, 0.3656, 0.8599], ["O", 0.2866, 0.7646, 0.7657], ["O", 0.235, 0.9527, 0.8736], ["O", 0.5011, 0.9957, 0.9615], ["O", 0.6727, 0.3488, 0.9632], ["O", 0.783, 0.2619, 0.8997], ["Ga", 0.0134, 0.1818, 0.9477], ["O", 0.1567, 0.3409, 0.635], ["O", 0.7736, 0.3473, 0.8378], ["O", 0.4018, 0.2736, 0.741], ["O", 0.8429, 0.1753, 0.6355], ["O", 0.4972, 0.4903, 0.9651], ["O", 0.4583, 0.2122, 0.9107], ["Ga", 0.884, 0.5438, 0.7518], ["O", 0.525, 0.411, 0.6855], ["La", 0.7207, 0.235, 0.7916], ["Ga", 0.11, 0.8723, 0.6716], ["Ga", 0.9127, 0.2133, 0.8823], ["O", 0.3304, 0.1744, 0.6369], ["O", 0.2365, 0.8059, 0.6863], ["O", 0.3174, 0.5164, 0.761], ["La", 0.5459, 0.1885, 0.8682], ["O", 0.4868, 0.9824, 0.636], ["O", 0.1544, 0.6448, 0.9075], ["La", 0.6541, 0.9716, 0.9234], ["La", 0.2653, 0.5319, 0.9249], ["O", 0.8408, 0.1527, 0.9635], ["O", 0.2941, 0.4934, 0.684], ["Ga", 0.9755, 0.4687, 0.8404], ["O", 0.2169, 0.2555, 0.7893], ["O", 0.7923, 0.1682, 0.7408], ["O", 0.7592, 0.4552, 0.721], ["Ga", 0.3732, 0.9079, 0.7925], ["La", 0.2903, 0.424, 0.8374], ["Ga", 0.4806, 0.5562, 0.6719], ["La", 0.9913, 0.8831, 0.8651], ["O", 0.4973, 0.4226, 0.8605], ["O", 0.1687, 0.8376, 0.6344], ["O", 0.6404, 0.8437, 0.7669], ["O", 0.8039, 0.0184, 0.8733], ["O", 0.1048, 0.2548, 0.7274], ["O", 0.8201, 0.6693, 0.6351], ["Ga", 0.6438, 0.6521, 0.9448], ["O", 0.5225, 0.613, 0.8097], ["O", 0.4745, 0.9511, 0.8951], ["O", 0.1449, 0.8365, 0.9653], ["O", 0.0126, 0.4683, 0.7523], ["O", 0.6749, 0.8504, 0.6357], ["O", 0.6163, 0.5903, 0.7455], ["Ga", 0.8062, 0.8196, 0.6589], ["O", 0.0172, 0.5146, 0.6365], ["O", 0.3184, 0.6623, 0.6356], ["O", 0.0492, 0.2233, 0.9101], ["Ga", 0.5694, 0.4219, 0.7254], ["O", 0.9909, 0.9764, 0.6373], ["La", 0.6876, 0.0576, 0.6731], ["O", 0.5515, 0.701, 0.9162], ["Ga", 0.0147, 0.1142, 0.7988], ["O", 0.8241, 0.6729, 0.9652], ["O", 0.3507, 0.1805, 0.9636], ["O", 0.9992, 0.4969, 0.9624], ["Ga", 0.9842, 0.8383, 0.9501], ["O", 0.8637, 0.9887, 0.6881], ["Ga", 0.488, 0.2548, 0.661], ["La", 0.1012, 0.1775, 0.6756], ["O", 0.5151, 0.0452, 0.7672], ["O", 0.9892, 0.992, 0.7681], ["Ga", 0.5138, 0.6416, 0.7702], ["O", 0.8898, 0.7966, 0.8155], ["O", 0.7778, 0.4685, 0.7844], ["O", 0.9886, 0.6355, 0.8553], ["O", 0.1695, 0.3348, 0.9653], ["Ga", 0.5574, 0.5888, 0.8843], ["Ga", 0.627, 0.9829, 0.7455], ["Ga", 0.2828, 0.1366, 0.811], ["O", 0.3409, 0.6722, 0.9643], ["Ga", 0.1504, 0.4813, 0.6594], ["O", 0.9273, 0.7584, 0.6852], ["Ga", 0.9703, 0.3146, 0.726], ["La", 0.7045, 0.5435, 0.8265], ["O", 0.4659, 0.9092, 0.8261], ["La", 0.8196, 0.8249, 0.7274], ["O", 0.6435, 0.5138, 0.9176], ["O", 0.193, 0.0399, 0.6925], ["O", 0.5274, 0.1537, 0.6878], ["O", 0.5302, 0.9224, 0.7117]]}, "structure_after_r2scan": {"lattice_angstrom": [[9.228, 5.328, 0.0], [-9.228, 5.328, 0.0], [0.0, 0.0, 45.687]], "sites_fractional": [["Si", 0.0033, 0.5015, 0.6], ["Si", 0.1634, 0.8343, 0.5982], ["Si", 0.9967, 0.9957, 0.6009], ["Si", 0.1634, 0.3328, 0.5991], ["Si", 0.3313, 0.6635, 0.5985], ["Si", 0.3326, 0.1691, 0.6007], ["Si", 0.4987, 0.5019, 0.5997], ["Si", 0.668, 0.8362, 0.6], ["Si", 0.4979, 0.9974, 0.5992], ["Si", 0.6631, 0.3313, 0.5999], ["Si", 0.8286, 0.6658, 0.5994], ["Si", 0.8351, 0.1685, 0.6003], ["C", 0.1666, 0.6683, 0.5856], ["C", 0.3325, 0.0017, 0.5863], ["C", 0.1643, 0.1648, 0.5872], ["C", 0.331, 0.4985, 0.5856], ["C", 0.4988, 0.8316, 0.5861], ["C", 0.4988, 0.3339, 0.5862], ["C", 0.6649, 0.6681, 0.5857], ["C", 0.8344, 0.0014, 0.5861], ["C", 0.6647, 0.1653, 0.5867], ["C", 0.8329, 0.4988, 0.5874], ["C", 0.9971, 0.8315, 0.5858], ["C", 0.9993, 0.3351, 0.5856], ["Si", 0.1664, 0.6666, 0.5444], ["Si", 0.3335, 0.0008, 0.5448], ["Si", 0.1659, 0.166, 0.5452], ["Si", 0.3329, 0.4998, 0.5446], ["Si", 0.5, 0.8328, 0.5447], ["Si", 0.4996, 0.3332, 0.545], ["Si", 0.6664, 0.6672, 0.5448], ["Si", 0.8339, 0.0003, 0.545], ["Si", 0.6662, 0.1662, 0.545], ["Si", 0.8333, 0.4995, 0.5452], ["Si", 0.9992, 0.8331, 0.5446], ["Si", 0.9997, 0.3336, 0.5447], ["C", 0.1667, 0.5, 0.5311], ["C", 0.3333, 0.8333, 0.5311], ["C", 0.1667, 1.0, 0.5311], ["C", 0.3333, 0.3333, 0.5311], ["C", 0.5, 0.6667, 0.5311], ["C", 0.5, 0.1667, 0.5311], ["C", 0.6667, 0.5, 0.5311], ["C", 0.8333, 0.8333, 0.5311], ["C", 0.6667, 1.0, 0.5311], ["C", 0.8333, 0.3333, 0.5311], ["C", 0.0, 0.6667, 0.5311], ["C", 0.0, 0.1667, 0.5311], ["Si", 0.1667, 0.5, 0.4896], ["Si", 0.3333, 0.8333, 0.4896], ["Si", 0.1667, 1.0, 0.4896], ["Si", 0.3333, 0.3333, 0.4896], ["Si", 0.5, 0.6667, 0.4896], ["Si", 0.5, 0.1667, 0.4896], ["Si", 0.6667, 0.5, 0.4896], ["Si", 0.8333, 0.8333, 0.4896], ["Si", 0.6667, 1.0, 0.4896], ["Si", 0.8333, 0.3333, 0.4896], ["Si", 0.0, 0.6667, 0.4896], ["Si", 0.0, 0.1667, 0.4896], ["C", 0.1667, 0.6667, 0.4758], ["C", 0.3333, 0.0, 0.4758], ["C", 0.1667, 0.1667, 0.4758], ["C", 0.3333, 0.5, 0.4758], ["C", 0.5, 0.8333, 0.4758], ["C", 0.5, 0.3333, 0.4758], ["C", 0.6667, 0.6667, 0.4758], ["C", 0.8333, 0.0, 0.4758], ["C", 0.6667, 0.1667, 0.4758], ["C", 0.8333, 0.5, 0.4758], ["C", 0.0, 0.8333, 0.4758], ["C", 0.0, 0.3333, 0.4758], ["Si", 0.1667, 0.6667, 0.4345], ["Si", 0.3333, 0.0, 0.4345], ["Si", 0.1667, 0.1667, 0.4345], ["Si", 0.3333, 0.5, 0.4345], ["Si", 0.5, 0.8333, 0.4345], ["Si", 0.5, 0.3333, 0.4345], ["Si", 0.6667, 0.6667, 0.4345], ["Si", 0.8333, 0.0, 0.4345], ["Si", 0.6667, 0.1667, 0.4345], ["Si", 0.8333, 0.5, 0.4345], ["Si", 0.0, 0.8333, 0.4345], ["Si", 0.0, 0.3333, 0.4345], ["C", 1.0, 0.5, 0.4208], ["C", 0.1667, 0.8333, 0.4208], ["C", 0.0, 0.0, 0.4208], ["C", 0.1667, 0.3333, 0.4208], ["C", 0.3333, 0.6667, 0.4208], ["C", 0.3333, 0.1667, 0.4208], ["C", 0.5, 0.5, 0.4208], ["C", 0.6667, 0.8333, 0.4208], ["C", 0.5, 1.0, 0.4208], ["C", 0.6667, 0.3333, 0.4208], ["C", 0.8333, 0.6667, 0.4208], ["C", 0.8333, 0.1667, 0.4208], ["Si", 1.0, 0.5, 0.3794], ["Si", 0.1667, 0.8333, 0.3794], ["Si", 0.0, 0.0, 0.3794], ["Si", 0.1667, 0.3333, 0.3794], ["Si", 0.3333, 0.6667, 0.3794], ["Si", 0.3333, 0.1667, 0.3794], ["Si", 0.5, 0.5, 0.3794], ["Si", 0.6667, 0.8333, 0.3794], ["Si", 0.5, 1.0, 0.3794], ["Si", 0.6667, 0.3333, 0.3794], ["Si", 0.8333, 0.6667, 0.3794], ["Si", 0.8333, 0.1667, 0.3794], ["C", 0.1667, 0.6667, 0.3656], ["C", 0.3333, 0.0, 0.3656], ["C", 0.1667, 0.1667, 0.3656], ["C", 0.3333, 0.5, 0.3656], ["C", 0.5, 0.8333, 0.3656], ["C", 0.5, 0.3333, 0.3656], ["C", 0.6667, 0.6667, 0.3656], ["C", 0.8333, 0.0, 0.3656], ["C", 0.6667, 0.1667, 0.3656], ["C", 0.8333, 0.5, 0.3656], ["C", 0.0, 0.8333, 0.3656], ["C", 0.0, 0.3333, 0.3656], ["H", 0.1667, 0.6667, 0.3422], ["H", 0.3333, 0.0, 0.3422], ["H", 0.1667, 0.1667, 0.3422], ["H", 0.3333, 0.5, 0.3422], ["H", 0.5, 0.8333, 0.3422], ["H", 0.5, 0.3333, 0.3422], ["H", 0.6667, 0.6667, 0.3422], ["H", 0.8333, 0.0, 0.3422], ["H", 0.6667, 0.1667, 0.3422], ["H", 0.8333, 0.5, 0.3422], ["H", 0.0, 0.8333, 0.3422], ["H", 0.0, 0.3333, 0.3422], ["Si", 0.0023, 0.4993, 0.9985], ["Si", 0.1661, 0.8324, 0.0011], ["Si", 0.0015, 0.0033, 0.0025], ["Si", 0.1695, 0.3355, 0.0014], ["Si", 0.3365, 0.6689, 0.9992], ["Si", 0.3371, 0.1676, 0.9993], ["Si", 0.4972, 0.4956, 0.0014], ["Si", 0.6685, 0.8316, 0.0006], ["Si", 0.5012, 0.9985, 0.9973], ["Si", 0.6695, 0.3349, 0.9991], ["Si", 0.8304, 0.6635, 0.002], ["Si", 0.8337, 0.1652, 0.9997], ["C", 0.1678, 0.6665, 0.0132], ["C", 0.3348, 0.9994, 0.0128], ["C", 0.1698, 0.1677, 0.014], ["C", 0.3344, 0.5011, 0.0141], ["C", 0.503, 0.8349, 0.0132], ["C", 0.5019, 0.3323, 0.0141], ["C", 0.6646, 0.6635, 0.0144], ["C", 0.8336, 0.9997, 0.0143], ["C", 0.6673, 0.1665, 0.0122], ["C", 0.8357, 0.4999, 0.0135], ["C", 0.9982, 0.8332, 0.0141], ["C", 0.0001, 0.3324, 0.0136], ["Si", 0.1669, 0.6664, 0.0547], ["Si", 0.3342, 0.9999, 0.0545], ["Si", 0.1676, 0.1669, 0.0553], ["Si", 0.3334, 0.5004, 0.0553], ["Si", 0.5004, 0.8339, 0.0546], ["Si", 0.5003, 0.3328, 0.0551], ["Si", 0.6658, 0.6658, 0.0555], ["Si", 0.833, 0.0001, 0.0554], ["Si", 0.6665, 0.1664, 0.0543], ["Si", 0.8337, 0.4996, 0.0549], ["Si", 0.9996, 0.8332, 0.0556], ["Si", 0.9996, 0.3333, 0.0549], ["C", 0.1667, 0.5, 0.0688], ["C", 0.3333, 0.8333, 0.0688], ["C", 0.1667, 1.0, 0.0688], ["C", 0.3333, 0.3333, 0.0688], ["C", 0.5, 0.6667, 0.0688], ["C", 0.5, 0.1667, 0.0688], ["C", 0.6667, 0.5, 0.0688], ["C", 0.8333, 0.8333, 0.0688], ["C", 0.6667, 1.0, 0.0688], ["C", 0.8333, 0.3333, 0.0688], ["C", 0.0, 0.6667, 0.0688], ["C", 0.0, 0.1667, 0.0688], ["Si", 0.1667, 0.5, 0.1102], ["Si", 0.3333, 0.8333, 0.1102], ["Si", 0.1667, 1.0, 0.1102], ["Si", 0.3333, 0.3333, 0.1102], ["Si", 0.5, 0.6667, 0.1102], ["Si", 0.5, 0.1667, 0.1102], ["Si", 0.6667, 0.5, 0.1102], ["Si", 0.8333, 0.8333, 0.1102], ["Si", 0.6667, 1.0, 0.1102], ["Si", 0.8333, 0.3333, 0.1102], ["Si", 0.0, 0.6667, 0.1102], ["Si", 0.0, 0.1667, 0.1102], ["C", 0.1667, 0.6667, 0.124], ["C", 0.3333, 0.0, 0.124], ["C", 0.1667, 0.1667, 0.124], ["C", 0.3333, 0.5, 0.124], ["C", 0.5, 0.8333, 0.124], ["C", 0.5, 0.3333, 0.124], ["C", 0.6667, 0.6667, 0.124], ["C", 0.8333, 0.0, 0.124], ["C", 0.6667, 0.1667, 0.124], ["C", 0.8333, 0.5, 0.124], ["C", 0.0, 0.8333, 0.124], ["C", 0.0, 0.3333, 0.124], ["Si", 0.1667, 0.6667, 0.1653], ["Si", 0.3333, 0.0, 0.1653], ["Si", 0.1667, 0.1667, 0.1653], ["Si", 0.3333, 0.5, 0.1653], ["Si", 0.5, 0.8333, 0.1653], ["Si", 0.5, 0.3333, 0.1653], ["Si", 0.6667, 0.6667, 0.1653], ["Si", 0.8333, 0.0, 0.1653], ["Si", 0.6667, 0.1667, 0.1653], ["Si", 0.8333, 0.5, 0.1653], ["Si", 0.0, 0.8333, 0.1653], ["Si", 0.0, 0.3333, 0.1653], ["C", 1.0, 0.5, 0.179], ["C", 0.1667, 0.8333, 0.179], ["C", 0.0, 0.0, 0.179], ["C", 0.1667, 0.3333, 0.179], ["C", 0.3333, 0.6667, 0.179], ["C", 0.3333, 0.1667, 0.179], ["C", 0.5, 0.5, 0.179], ["C", 0.6667, 0.8333, 0.179], ["C", 0.5, 1.0, 0.179], ["C", 0.6667, 0.3333, 0.179], ["C", 0.8333, 0.6667, 0.179], ["C", 0.8333, 0.1667, 0.179], ["Si", 1.0, 0.5, 0.2204], ["Si", 0.1667, 0.8333, 0.2204], ["Si", 0.0, 0.0, 0.2204], ["Si", 0.1667, 0.3333, 0.2204], ["Si", 0.3333, 0.6667, 0.2204], ["Si", 0.3333, 0.1667, 0.2204], ["Si", 0.5, 0.5, 0.2204], ["Si", 0.6667, 0.8333, 0.2204], ["Si", 0.5, 1.0, 0.2204], ["Si", 0.6667, 0.3333, 0.2204], ["Si", 0.8333, 0.6667, 0.2204], ["Si", 0.8333, 0.1667, 0.2204], ["C", 0.1667, 0.6667, 0.2343], ["C", 0.3333, 0.0, 0.2343], ["C", 0.1667, 0.1667, 0.2343], ["C", 0.3333, 0.5, 0.2343], ["C", 0.5, 0.8333, 0.2343], ["C", 0.5, 0.3333, 0.2343], ["C", 0.6667, 0.6667, 0.2343], ["C", 0.8333, 0.0, 0.2343], ["C", 0.6667, 0.1667, 0.2343], ["C", 0.8333, 0.5, 0.2343], ["C", 0.0, 0.8333, 0.2343], ["C", 0.0, 0.3333, 0.2343], ["H", 0.1667, 0.6667, 0.2577], ["H", 0.3333, 0.0, 0.2577], ["H", 0.1667, 0.1667, 0.2577], ["H", 0.3333, 0.5, 0.2577], ["H", 0.5, 0.8333, 0.2577], ["H", 0.5, 0.3333, 0.2577], ["H", 0.6667, 0.6667, 0.2577], ["H", 0.8333, 0.0, 0.2577], ["H", 0.6667, 0.1667, 0.2577], ["H", 0.8333, 0.5, 0.2577], ["H", 0.0, 0.8333, 0.2577], ["H", 0.0, 0.3333, 0.2577], ["La", 0.8975, 0.511, 0.9214], ["La", 0.2827, 0.7559, 0.8637], ["O", 0.6567, 0.3286, 0.6363], ["O", 0.9876, 0.3692, 0.6872], ["La", 0.3107, 0.9718, 0.9255], ["O", 0.4956, 0.5005, 0.6346], ["O", 0.3796, 0.5814, 0.8729], ["O", 0.4823, 0.2065, 0.8181], ["Ga", 0.5177, 0.3324, 0.9423], ["Ga", 0.3293, 0.8211, 0.6511], ["La", 0.6896, 0.8743, 0.8301], ["O", 0.8619, 0.1067, 0.8072], ["La", 0.3688, 0.9988, 0.7219], ["Ga", 0.029, 0.8424, 0.784], ["Ga", 0.2739, 0.3153, 0.7501], ["O", 0.0051, 0.0093, 0.9648], ["O", 0.6565, 0.7028, 0.6856], ["O", 0.7254, 0.7142, 0.861], ["La", 0.8377, 0.4995, 0.6697], ["O", 0.1527, 0.5285, 0.8122], ["O", 0.1283, 0.0956, 0.8321], ["O", 0.6823, 0.8232, 0.9649], ["O", 0.2295, 0.9427, 0.795], ["O", 0.9864, 0.7301, 0.751], ["Ga", 0.1959, 0.5676, 0.7726], ["O", 0.9864, 0.8055, 0.9125], ["O", 0.0542, 0.3592, 0.8585], ["O", 0.2984, 0.7584, 0.765], ["O", 0.2479, 0.9507, 0.8727], ["O", 0.501, 0.9946, 0.9616], ["O", 0.6735, 0.3485, 0.9633], ["O", 0.7918, 0.2771, 0.8987], ["Ga", 0.0133, 0.1815, 0.9482], ["O", 0.1563, 0.3356, 0.6348], ["O", 0.7888, 0.3538, 0.8368], ["O", 0.4117, 0.2664, 0.7406], ["O", 0.8396, 0.1755, 0.6353], ["O", 0.4984, 0.4897, 0.9647], ["O", 0.4568, 0.2122, 0.9107], ["Ga", 0.892, 0.5338, 0.7505], ["O", 0.5285, 0.4048, 0.6854], ["La", 0.7307, 0.227, 0.792], ["Ga", 0.1155, 0.8634, 0.6727], ["Ga", 0.9149, 0.217, 0.8821], ["O", 0.3313, 0.1728, 0.637], ["O", 0.2445, 0.8, 0.6862], ["O", 0.3277, 0.5096, 0.7598], ["La", 0.5545, 0.1951, 0.8686], ["O", 0.4883, 0.9812, 0.6357], ["O", 0.1593, 0.6362, 0.9073], ["La", 0.6563, 0.9674, 0.9239], ["La", 0.2698, 0.5252, 0.9254], ["O", 0.8404, 0.1517, 0.9635], ["O", 0.2982, 0.4859, 0.6834], ["Ga", 0.9909, 0.4701, 0.8392], ["O", 0.2286, 0.2487, 0.7888], ["O", 0.8019, 0.1638, 0.7411], ["O", 0.7673, 0.4482, 0.7196], ["Ga", 0.3838, 0.8996, 0.7921], ["La", 0.2958, 0.4159, 0.8368], ["Ga", 0.486, 0.5518, 0.672], ["La", 0.0072, 0.8679, 0.8628], ["O", 0.5125, 0.418, 0.8598], ["O", 0.1715, 0.8361, 0.6347], ["O", 0.6509, 0.8383, 0.7664], ["O", 0.7937, 0.0231, 0.8741], ["O", 0.1131, 0.2471, 0.7274], ["O", 0.822, 0.6676, 0.6351], ["Ga", 0.6464, 0.6506, 0.9446], ["O", 0.5275, 0.6062, 0.8088], ["O", 0.477, 0.9461, 0.8961], ["O", 0.1458, 0.8351, 0.9653], ["O", 0.0218, 0.4607, 0.7519], ["O", 0.6762, 0.8483, 0.6358], ["O", 0.6267, 0.5845, 0.7451], ["Ga", 0.8102, 0.817, 0.6584], ["O", 0.0202, 0.5118, 0.6365], ["O", 0.3201, 0.6588, 0.6354], ["O", 0.048, 0.2296, 0.9108], ["Ga", 0.5789, 0.416, 0.725], ["O", 0.9915, 0.9762, 0.6369], ["La", 0.69, 0.0474, 0.6722], ["O", 0.5632, 0.7031, 0.915], ["Ga", 0.026, 0.1066, 0.7978], ["O", 0.8265, 0.6723, 0.9648], ["O", 0.3508, 0.1785, 0.9636], ["O", 0.0008, 0.4939, 0.9631], ["Ga", 0.9865, 0.8385, 0.9501], ["O", 0.8705, 0.9832, 0.6878], ["Ga", 0.4904, 0.2482, 0.6608], ["La", 0.1118, 0.1735, 0.675], ["O", 0.5257, 0.0391, 0.7675], ["O", 0.0014, 0.9845, 0.7672], ["Ga", 0.5228, 0.6373, 0.7692], ["O", 0.8965, 0.786, 0.8137], ["O", 0.7784, 0.4547, 0.7822], ["O", 0.0164, 0.644, 0.8526], ["O", 0.1708, 0.3324, 0.9654], ["Ga", 0.5685, 0.5843, 0.8838], ["Ga", 0.6379, 0.9785, 0.7455], ["Ga", 0.2929, 0.1281, 0.8101], ["O", 0.3428, 0.6695, 0.9642], ["Ga", 0.154, 0.4767, 0.6595], ["O", 0.9324, 0.7502, 0.6853], ["Ga", 0.9788, 0.3069, 0.7256], ["La", 0.708, 0.5371, 0.8236], ["O", 0.4765, 0.8981, 0.8255], ["La", 0.8293, 0.8191, 0.7271], ["O", 0.6473, 0.5114, 0.9174], ["O", 0.1984, 0.0322, 0.6929], ["O", 0.5328, 0.1483, 0.6873], ["O", 0.5388, 0.918, 0.712]]}, "definitions": "The barrier for holes is the channel's valence edge less the insulator's, and that for electrons is the insulator's conduction edge less the channel's. By our own rule, the glass's valence edge passes over one filled level for every 20 anions, which in oxides usually puts it 0.2 to 0.7 eV under the highest, and with nitrogen can put it further. Its conduction edge passes over up to as many empty levels that are spread over fewer than ten atoms.", "run_times": ["r²SCAN and HSE06 on the channel's crystal (8 atoms): 8 s on 16 vCPUs (Intel Xeon).", "melt, quench and vibrations of the glass with PET-MAD, 6 runs (105 atoms): 949 to 1,960 s each on 4 vCPUs (AMD EPYC, Intel Xeon).", "r²SCAN relaxation of the glass in the DFT code, 6 runs (105 atoms): 133 to 322 s each on 16 vCPUs (AMD EPYC).", "levels of the glass in the DFT code, once with HSE06 and twice with dielectric-dependent PBE0, 6 runs (105 atoms): 443 to 688 s each on 16 vCPUs (AMD EPYC, Intel Xeon).", "melt and quench of the insulator on the channel with PET-MAD, 10 runs (280 atoms): 864 to 2,661 s each on 16 vCPUs (AMD EPYC, Intel Xeon).", "r²SCAN relaxation of the stack in the DFT code, 10 runs (376 atoms): 173 to 838 s each on 16 vCPUs (Intel Xeon)."]}